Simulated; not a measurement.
{"formula": "NiTe5", "space_group": "Cmmm", "property": "band gap", "method": {"name": "HSE06, without phonons or spin–orbit coupling", "program": "dft", "known_error": "In our tests HSE06 left no gap in two magnets that are measured to have one of about 1 eV or more."}, "notes": ["The calculation keeps the crystal's symmetry, so it could miss a gap that needs orbitals or charges to order, or atoms to pair."], "caution": "The crystal's structure or ground state is in some doubt; see the notes after the results.", "structure": {"cell": {"a": 3.927, "b": 14.977, "c": 5.992}, "sites": [["Ni", "2a", 0, 0, 0], ["Te", "2d", 0, 0, 0.5], ["Te", "4i", 0, 0.3872, 0], ["Te", "4j", 0, 0.3506, 0.5]], "relaxed_in": "r²SCAN+rVV10", "starting_structure": "a calculated one from the Alexandria database"}, "values": {"band_gap_eV": 0.0, "sizes_of_the_largest_moments_within_atomic_spheres_μB": {"Ni": 0.43}}, "ground_state": {"method": "r²SCAN+rVV10", "program": "dft", "energy_above_hull_meV_per_atom": 118, "band_gap_eV": 0.0, "band_gap_with_spin_orbit_eV": 0.0, "magnetic_order": "antiferromagnetic", "kind_of_order_is_decided_in_this_method": false}, "notes_on_the_results": {"notes": ["The remaining notes are on the crystal's structure and ground state.", "The magnetic order is undecided, since the lowest states are too close to rank with confidence. DFT often gives a metal weak moments that the real one lacks, so this one's may not be real."]}, "run_times": {"this_property": ["HSE06 single point with band energies (12 atoms, 48 k-points, bands at 12 k-points, spin-polarised): 1.7 min on 16 vCPUs (AMD EPYC).", "PBEsol+U single point (12 atoms, 8 k-points, spin-polarised): 8 s on 4 vCPUs (Intel Xeon).", "HSE06 single point (12 atoms, 48 k-points, spin-polarised): 1.9 min on 16 vCPUs (AMD EPYC).", "Together these used 58 vCPU-minutes."]}}